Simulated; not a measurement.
{"formula": "BaCuAgSb2", "space_group": "I-4m2", "property": "orbital make-up of the electronic states", "method": {"name": "r²SCAN+rVV10, with Löwdin's projections of the states", "program": "our DFT code", "known_error": "In our tests on 61 crystals, our DFT code and VASP agreed within 0.05 eV on a centre and 1 point on a share nine times in ten, but another choice of orbitals often changes a share by 10 to 60% of itself, and typically moves a centre by 0.1 eV, or by 0.3 for an early metal's d and 0.7 for a metal's p."}, "notes": ["Our DFT code projects the states on free atoms' orbitals, made orthogonal by Löwdin's method, and our own script averages over energy, so counts and shares are approximate.", "A shell's centre is the mean energy of the middle 80% of its filled states, over all its element's atoms, and its marks are the means around their 10% and 90% points. Its count includes its share of the bonds, so a formally empty shell has one too.", "Energies are from the Fermi level, and states are counted down to −12 eV, or −17 for Ba 5p, Sb 5s and Sb 5p. A shell may have gaps between its marks, so its centre is a mean and needn't be a level. Weight in a distant band can pull a mark far out, and the centre too.", "Densities of states are of both spins, and are converged to about 5%, except beside narrow peaks and in dips. Those at the Fermi level are averaged over about 0.1 eV, so beside a steep edge they take in its tail.", "The rest of the states lies in shells that aren't named, such as most elements' outer s, or in no orbital, as between the atoms. Most metals' empty p shells aren't projected on, so their neighbours' counts and shares take in part of that weight.", "The empty d shell of Ba is projected on for the shares, and not for the counts.", "The d shell of Ba is wide enough to take in part of the neighbours' states, so its weight at the Fermi level can be too high.", "These states are calculated without spin–orbit coupling, which would split Ba 5p and Sb 5p."], "values": {"filled_shells": {"Ba 5p": {"electrons_per_atom": 6.0, "centre_eV": -14.22, "lower_mark_eV": -14.4, "upper_mark_eV": -13.7}, "Cu 3d": {"electrons_per_atom": 9.8, "centre_eV": -3.12, "lower_mark_eV": -3.8, "upper_mark_eV": -2.2}, "Ag 4d": {"electrons_per_atom": 9.8, "centre_eV": -5.62, "lower_mark_eV": -6.1, "upper_mark_eV": -4.2}, "Sb 5s": {"electrons_per_atom": 1.7, "centre_eV": -9.99, "lower_mark_eV": -11.2, "upper_mark_eV": -4.9}, "Sb 5p": {"electrons_per_atom": 4.1, "centre_eV": -3.36, "lower_mark_eV": -6.3, "upper_mark_eV": -1.1}}, "states_at_the_fermi_level_per_eV_per_atom": 0.31, "mean_states_per_eV_per_atom_in_ranges_from_the_fermi_level": {"−1.5 to 0 eV": 0.29, "−0.3 to 0 eV": 0.19, "0 to 0.3 eV": 0.45, "0 to 1.5 eV": 0.34}, "shares_at_the_fermi_level_percent": {"Sb 5p": 49, "Ba 5d": 22, "Sb 5s": 8, "Cu 3d": 5, "Ag 4d": 3, "the rest": 13}, "states_at_the_fermi_level_per_eV_per_atom_of_its_element": {"Ba 5d": 0.35, "Cu 3d": 0.077, "Ag 4d": 0.05, "Sb 5s": 0.058, "Sb 5p": 0.38}}, "structure": {"cell": {"a": 4.743, "c": 11.366}, "sites": [["Ba", "2a", 0, 0, 0], ["Cu", "2c", 0, 0.5, 0.25], ["Ag", "2d", 0, 0.5, 0.75], ["Sb", "4e", 0, 0, 0.3709]], "relaxed_in": "r²SCAN+rVV10", "starting_structure": "a calculated one from the Alexandria database"}, "ground_state": {"method": "r²SCAN+rVV10", "program": "our DFT code", "energy_above_hull_meV_per_atom": 84, "magnetic_order": "none"}, "notes_on_the_results": {"notes": ["Within 1.5 eV of the Fermi level the density of states, per eV and atom and averaged over about 0.1 eV, is highest (0.51) at +0.20 eV. It stays above half of that from −0.03 to +0.93 eV. Within 1.5 eV of the Fermi level it is lowest (0.16) at −0.25 eV.", "The remaining notes are on the crystal's structure and ground state.", "The crystal lies 84 meV per atom above another structure of this formula, one from OQMD in space group P4/nmm."]}, "run_times": {"this_property": ["Our DFT code, r²SCAN+rVV10 single point with density of states, 2 runs (5 atoms, 8×8×8 k-mesh, 15×15×15 k-mesh for the density of states): 20 to 38 s each on 16 vCPUs.", "Of these, the runs added for the analysis of the shells (methods run: r²SCAN+rVV10) used 10 vCPU-minutes.", "Of these, the runs added for the analysis of the Fermi level (methods run: r²SCAN+rVV10) used 5.3 vCPU-minutes.", "A calculation may also rest on runs that weren't added for it."]}}